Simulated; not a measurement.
{"formula": "CsKFe2I8", "space_group": "C2/m", "property": "Bader charges", "method": {"name": "r²SCAN+U+rVV10 (U = 2.5 eV on Fe), with Bader's analysis of the density", "program": "our DFT code", "known_error": "In our tests on over 100 crystals, our DFT code's and VASP's mean charges of an element differed by 0.01 e in the median, and by about 0.3 e at most, in perchlorates, where our DFT code's match a calculation with all the electrons."}, "notes": ["A Bader charge is not an oxidation state: in a salt it's usually smaller, and in an alloy it also counts how the atoms share the space.", "Our own script averages the atoms' charges, and gives any maximum of the density on a bond between two like atoms of a non-metal or metalloid to those atoms.", "The values leave out spin–orbit coupling.", "The remaining notes are on the crystal's structure and ground state.", "In our tests on five chlorides and bromides, the gap in r²SCAN with a U was up to 1.5 eV too narrow.", "With spin–orbit coupling a gap in r²SCAN+U+rVV10 is usually too narrow, so it needn't be nearer the real one than the gap without.", "r²SCAN+U+rVV10 can choose the wrong magnetic order, or give one to a crystal that really has none."], "caution": "The crystal's structure or ground state is in some doubt; see the notes after the results.", "values": {"mean_charges_e": {"Cs": 0.84, "K": 0.89, "Fe": 1.15, "I": -0.5}, "mean_basin_volumes_Å3": {"Cs": 41.8, "K": 25.8, "Fe": 14.0, "I": 54.3}}, "structure": {"cell": {"a": 14.183, "b": 8.008, "c": 11.819, "beta": 125.98}, "sites": [["Cs", "2a", 0, 0, 0], ["K", "2d", 0, 0.5, 0.5], ["Fe", "4i", 0.2278, 0, 0.7903], ["I", "4i", 0.0118, 0, 0.6871], ["I", "4i", 0.3636, 0, 0.0573], ["I", "8j", 0.238, 0.2481, 0.3163]], "relaxed_in": "r²SCAN+U+rVV10 (U = 2.5 eV on Fe)", "starting_structure": "a calculated one from the Alexandria database"}, "ground_state": {"method": "r²SCAN+U+rVV10", "program": "our DFT code", "energy_above_hull_meV_per_atom": 72, "magnetic_order": "antiferromagnetic"}, "notes_on_the_results": {"notes": ["The basins leave out 2% of the cell, where the density is under 0.001 electrons per bohr³.", "The remaining notes are on the crystal's structure and ground state.", "The crystal's relaxation began in space group P-3m1 with 12 atoms in the primitive cell, and didn't keep that symmetry.", "The ground state's band edges weren't searched for again with spin–orbit coupling, so its gap with that may be too wide."]}, "run_times": {"this_property": ["Our DFT code, r²SCAN+U+rVV10 single point with Bader charges (24 atoms, 36 k-points, spin-polarised): 4.5 min on 16 vCPUs (Intel Xeon)."]}}